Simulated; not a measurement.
{"material": "amorphous Al₈₀Zr₂₀ oxide", "nominal_atomic_percent": {"Al": 30.77, "O": 61.54, "Zr": 7.69}, "how_its_cells_were_made": "The learned potential PET-MAD-S 1.6 cooled 6 melts of about 98 atoms (starting temperature 3100 to 4100 K) at 69 to 90 K/ps, with its pressure corrected to DFT's, to 45% of their starting temperature, and then to 300 K in a few ps. VASP, in r²SCAN+rVV10 without spin, then relaxed each glass's atoms and volume at 0 K. Springs kept the hot anions from pairing. So fast a quench leaves more disorder than a real glass has, and the composition may really crystallise or unmix.", "cell": "Number 5 of 6. One cell's values scatter about the glass's.", "atoms_in_the_cell": {"Al": 30, "O": 61, "Zr": 8}, "structure": {"method": "A learned potential's quench, last relaxed in r²SCAN+rVV10 by our DFT code.", "cubic_cell_side_angstrom": 10.4, "positions_angstrom": {"Al": [[9.51, 2.94, 3.84], [7.48, 7.01, 8.76], [1.82, 0.39, 1.09], [0.25, 10.39, 7.77], [9.57, 1.91, 10.09], [6.54, 4.34, 9.15], [6.86, 2.67, 1.26], [9.9, 5.28, 2.36], [3.98, 6.03, 10.14], [5.28, 5.79, 6.69], [3.11, 4.41, 5.41], [6.43, 8.9, 4.2], [2.61, 8.74, 9.18], [5.14, 8.51, 1.87], [9.68, 4.71, 8.78], [0.44, 5.85, 5.1], [1.04, 8.15, 2.7], [4.67, 0.28, 5.24], [8.39, 8.19, 1.61], [5.25, 2.63, 7.03], [5.14, 8.4, 7.31], [0.44, 2.87, 6.19], [2.45, 2.43, 7.96], [7.1, 5.87, 1.09], [9.1, 0.4, 1.79], [8.14, 9.85, 9.3], [7.95, 3.53, 6.68], [7.24, 1.28, 4.37], [10.16, 7.77, 7.69], [0.99, 6.78, 10.34]], "O": [[10.35, 4.18, 5.06], [8.65, 8.3, 8.53], [4.71, 8.25, 3.6], [6.23, 2.57, 2.9], [6.73, 3.04, 7.97], [2.54, 7.1, 3.06], [3.12, 9.75, 5.71], [8.69, 6.43, 1.59], [6.96, 4.9, 6.14], [6.04, 5.62, 2.45], [5.1, 5.3, 8.97], [7.54, 7.41, 4.59], [8.64, 1.45, 3.12], [6.34, 7.14, 7.46], [1.84, 9.93, 2.61], [3.48, 1.31, 4.25], [3.4, 4.81, 0.92], [4.91, 5.93, 4.8], [5.36, 2.06, 0.49], [2.7, 1.87, 1.59], [9.91, 6.88, 6.2], [0.37, 1.73, 4.78], [3.98, 7.14, 6.8], [9.89, 9.45, 6.55], [8.13, 1.67, 0.62], [8.55, 9.57, 0.56], [0.07, 6.31, 8.85], [1.16, 1.37, 7.3], [10.39, 6.59, 3.54], [9.59, 3.56, 7.41], [7.0, 4.23, 0.44], [6.95, 7.21, 10.38], [8.46, 4.48, 3.28], [0.2, 3.55, 2.47], [2.1, 3.43, 6.52], [4.48, 4.15, 6.56], [6.5, 10.27, 8.99], [9.97, 3.59, 10.07], [5.56, 9.22, 5.85], [4.5, 7.14, 1.01], [7.86, 9.95, 4.76], [0.84, 8.18, 0.91], [9.57, 9.08, 2.77], [1.12, 8.65, 4.57], [3.27, 4.1, 3.67], [8.0, 5.31, 8.68], [9.39, 0.66, 8.81], [0.78, 5.49, 1.06], [4.09, 1.75, 8.05], [4.22, 9.09, 8.6], [2.04, 3.09, 9.48], [0.19, 1.04, 0.89], [6.84, 8.55, 2.38], [1.06, 8.87, 8.33], [8.2, 2.55, 5.27], [2.6, 10.32, 10.0], [2.6, 6.99, 9.56], [5.77, 1.59, 5.77], [2.15, 5.94, 5.46], [5.74, 0.22, 3.71], [4.67, 10.1, 1.26]], "Zr": [[1.65, 3.59, 0.95], [7.02, 5.54, 4.23], [3.97, 5.73, 2.73], [9.31, 8.56, 4.85], [1.74, 0.3, 4.49], [4.56, 1.47, 2.47], [3.21, 7.75, 5.0], [4.78, 0.48, 9.69]]}}, "density": {"method": "The volume that VASP's r²SCAN+rVV10 gave after the learned potential's quench.", "known_error": "It was 4% from the measured density (root mean square) in 45 oxide glasses and dense films.", "g_per_cm3": 3.71}, "thermal_conductivity": {"method": "Calculated by the harmonic theory of Allen and Feldman, in r²SCAN+rVV10 without spin, by our plane-wave PAW DFT code. That relaxed the cell's atoms again at its volume, to 0.003 eV/Å, and found its force constants by perturbation theory, at 500 eV and Γ. They were interpolated to 4×4×4 wavevectors, with the long-ranged forces of the Born charges. A mode's diffusivity sums its couplings to the others by the heat flux, and we gave that sum's delta function a Gaussian's standard deviation of 1.4 meV, which is four spacings of the lower half of the modes. The modes have Bose–Einstein statistics, and the structure is frozen at every temperature. Anharmonicity, the long free paths of sound waves, any electrons' heat and a film's interfaces are left out.", "known_error": "It usually reads low, and it failed its check on films. For about 55 bulk oxide glasses at room temperature, it gave a median 0.8 of the measured value, and 0.65 to 1.1 for eight in ten. About a quarter of those were measured as diffusivities, which we multiplied by our own heat capacities. For 19 oxide and nitride films the median was 0.8 too, but that range was 0.5 to 1.6, and it predicted the changes between one laboratory's films no better than assuming none. In–Zn and In–Ga–Zn oxides read 0.45 to 0.75, and no oxide of Hf or Zr could be checked. Other temperatures are nearly unchecked, and the cold values can be much lower still, as Si₃N₄'s was at 100 K.", "at_300_k_w_per_m_k": 1.3, "along_x_y_and_z_at_300_k_w_per_m_k": [1.34, 1.33, 1.24], "by_temperature_w_per_m_k": {"100 K": 0.523, "150 K": 0.809, "200 K": 1.03, "250 K": 1.19, "300 K": 1.3, "400 K": 1.46, "500 K": 1.54, "600 K": 1.6}}, "dielectric_response": {"method": "Perturbation theory in r²SCAN+rVV10 by our DFT code, on a shifted 2×2×2 mesh, with the ions' part from the harmonic modes at Γ. One soft mode can dominate that part in a cell.", "known_error": "These weren't themselves checked against measurements. In 356 oxide cells both constants were a median 2% above those of a method in VASP, whose static constant erred by about 25% against measured oxides. That one was 1.6 to 1.8 times too high for five of nine films with much La or Zr, and only 0.4 to 0.6 of the four highest measured constants, those of Nb₂O₅, SrTa₂O₆, LaLuO₃ and a bismuth borate.", "electronic_dielectric_constant": 3.22, "static_dielectric_constant": 15.2, "mean_born_charges_e": {"Al": 2.85, "O": -2.0, "Zr": 4.56}}, "run_times": ["r²SCAN+rVV10 relaxation, perturbation theory with a field and Allen–Feldman sums in our DFT code (99 atoms): 384 s on 16 vCPUs (AMD EPYC)."]}